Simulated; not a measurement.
{"formula": "Sc3Rh7As4", "space_group": "C2/m", "property": "optical response and colour of a metal", "method": {"name": "r²SCAN", "program": "dft", "known_error": "In our tests on 21 metals, its reflectance near 633 nm missed the measured one by 4 percentage points in the median, but by 19 to 28 in copper, TiN and AuAl₂, and in an earlier test by 38 in VN."}, "notes": ["The spectrum is that of independent particles, without local fields or spin–orbit coupling. The free electrons' damping isn't calculated, but taken as 0.1 eV. The transitions between bands are smeared by 0.1 eV, and their lifetimes, which would smooth peaks and dips, are left out.", "A reflectance is a flat surface's at normal incidence, and the colour is that of its mirror reflection in daylight. They and ε are means over polarisations. The film is free-standing and has that mean ε, and the sunlight is AM1.5G. The sphere is far smaller than the wavelength, and a value for a range is a mean over photon energy.", "The lowest plasmon is taken as the first energy at which ε₁ rises through zero with an ε₂ under 2, or under 5 if that zero is sharp. The strongest peak of energy loss can lie far higher. Over 8 eV ε₁ often grazes zero, so the plasmon can be many eV wide, and another zero could have counted. Its energy hasn't been tested against measurement."], "structure": {"cell": {"a": 14.811, "b": 3.95, "c": 9.095, "beta": 123.83}, "sites": [["Sc", "2a", 0, 0, 0], ["Sc", "4i", 0.3344, 0, 0.3417], ["Rh", "2c", 0, 0, 0.5], ["Rh", "4i", 0.1671, 0, 0.4294], ["Rh", "4i", 0.3024, 0, 0.96], ["Rh", "4i", 0.4896, 0, 0.712], ["As", "4i", 0.1086, 0, 0.8311], ["As", "4i", 0.3331, 0, 0.7323]], "relaxed_in": "r²SCAN", "starting_structure": "a guess, made by putting other elements into another crystal's structure, and relaxing or resizing it with learned potentials"}, "values": {"unscreened_plasma_energy_of_free_electrons_eV": 2.68, "least_unscreened_plasma_energy_over_polarisations_eV": 2.0, "polarisation_of_plasmon_and_onset": "in the direction in which the crystal conducts best", "lowest_plasmon_eV": 17.32, "interband_onset_eV": null, "reflectance_percent": {"450 nm": 50, "550 nm": 54, "633 nm": 54, "650 nm": 54}, "permittivity_at_633_nm": {"ε1": 4.9, "ε2": 24}, "interband_ε2": {"0.5 eV": 48, "0.75 eV": 33, "1 eV": 32, "1.25 eV": 25, "1.5 eV": 24, "2 eV": 24, "3 eV": 16, "5 eV": 7.6}, "colour_CIELAB": {"L*": 78, "a*": 0, "b*": 3, "C*": 3}, "sunlight_absorbed_by_an_opaque_piece_percent": 45, "daylight_through_a_10_nm_film_percent": 21, "width_of_hyperbolic_range_eV": 0.0, "absorption_of_a_small_sphere_in_water_um2_per_um3": {"400 to 700 nm": 13, "700 to 1350 nm": 4.6}, "mean_interband_ε2_from_800_to_2500_nm": 31}, "ground_state": {"method": "r²SCAN", "program": "dft", "energy_above_hull_meV_per_atom": 1, "magnetic_order": "none"}, "notes_on_the_results": {"notes": ["The free electrons' plasma energy is 2.68 eV (3.2 at 20° from c, 2.7 along b and 2.0 at 54° from a). The plasmon is given for light polarised in the direction in which the crystal conducts best. That polarisation's ε₁ first rises through zero at 1.04 eV, but with an ε₂ of 30 that is too damped to count as a plasmon. The lowest zero that is sharp, or has little loss, is the plasmon at 17.32 eV.", "For light polarised in the direction in which the crystal conducts best, the ε₂ of the transitions between bands is already over 1 at 0.3 eV, the lowest energy that is looked at, so no onset is given. A clear window, in which it stays under 1 just above the plasmon, is looked for only where the plasmon lies under 5 eV.", "At 633 nm, by axis, ε is −0.42 + 22i at 20° from c, 6.1 + 24i along b and 9.1 + 26i at 54° from a.", "The absorption of a small sphere of it in water has no strong, clear peak between 0.5 and 5 eV, but rises to 65 μm² per μm³ by 5 eV. The sphere's plasmon needs ε₁ near −3.5 and a small ε₂.", "From 5.66 eV to 7.92 eV, ε₁ is negative for one polarisation and positive for another, and that is the widest of several such stretches. But to count as hyperbolic it has to be larger in size than ε₂ in both, and no such range is 0.05 eV wide. Within that stretch it comes nearest at 7.54 eV, where ε is −1.0 + 6.3i at 57° from a and 1.0 + 6.0i at 23° from c."]}, "run_times": {"this_property": ["r²SCAN single point with independent-particle optics (14 atoms, 288 k-points, 224 bands, k·p interpolation between the k-points): 80 s on 16 vCPUs (AMD EPYC)."]}}